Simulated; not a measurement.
{"formula": "K3Ag2MnCl8", "space_group": "P-3m1", "property": "relaxed structure and formation energy", "method": {"name": "r²SCAN+U+rVV10 (U = 1.7 eV on Mn)", "program": "dft", "known_error": "On oxides and halides with a U in our tests, it missed measured formation enthalpies by 0.03 eV per atom and volumes by 2% on average. Its competing phases and elements may have used any of our builds. Put on one zero, their energies agreed within 0.13 meV per atom in nine of ten, but about one magnetic run in fifty ended in another state."}, "notes": ["A learned potential took the relaxation's first steps, and DFT finished it. No distortion of lower symmetry was looked for, except any that an order of spins or orbitals brings, so the crystal may be unstable against one.", "The hull is built from a list of measured and predicted phases of these elements, in the same method. Most of those were relaxed by a learned potential and then loosely by DFT, which in a few left the potential's cell as it was.", "The energies of the metals with a U, and of O₂, F₂ and Cl₂, each have a shift that is fitted to measured formation enthalpies.", "The states at the Fermi level are averaged over about 0.1 eV.", "A label such as K1 counts that element's sites, in the structure's order.", "The formation energy is relative to bcc K, fcc Ag, Mn's fitted energy and Cl₂'s fitted energy.", "Our list of phases has no other structure of this formula, so none was compared.", "r²SCAN+U+rVV10 can choose the wrong magnetic order, or give one to a crystal that really has none."], "caution": "Some of these results are doubtful; see the notes after them.", "values": {"formation_energy_eV_per_atom": -1.452, "energy_above_hull_meV_per_atom": 92, "band_gap_eV": 0.0, "states_at_fermi_level_per_eV_per_atom": 0.12, "unenhanced_sommerfeld_coefficient_mJ_per_K2_per_mol_of_atoms": 0.29, "density_g_per_cm3": 2.94, "volume_Å3_per_atom": 27.06, "magnetic_order": "ferromagnetic", "kind_of_order_is_decided_in_this_method": false, "net_moment_μB_per_formula_unit": 4.0, "dimensions_of_bonding": 3, "is_polar": false, "nearest_neighbours_Å": {"Ag–Cl": 2.37, "Mn–Cl": 2.42, "K–Cl": 2.93}, "neighbours": {"K1": "12 Cl (6 at 3.75 and 6 at 4.02 Å) [KCl₁₂ icosahedron]", "K2": "10 Cl (1 at 2.93, 3 at 3.19 and 6 at 3.45 Å)", "Ag": "4 Cl (1 at 2.37 and 3 at 2.57 Å) [AgCl₄, with angles of 86 and 128°]", "Mn": "6 Cl at 2.42 Å [MnCl₆ octahedron]", "Cl1": "1 Ag at 2.37 Å and 4 K (1 at 2.93 and 3 at 4.02 Å)", "Cl2": "1 Mn at 2.42 Å, 1 Ag at 2.57 Å (Mn–Cl–Ag 179°) and 4 K (1 at 3.19, 2 at 3.45 and 1 at 3.75 Å)"}, "lowest_mixture_of_other_formulas": [{"formula": "K3AgMnCl6", "space_group": "R-3c", "share_of_atoms": 0.393, "formation_energy_eV_per_atom": -1.804, "structure_is_by_analogy": true}, {"formula": "K2AgMnCl6", "space_group": "P2_1/c", "share_of_atoms": 0.357, "formation_energy_eV_per_atom": -1.588, "structure_is_from": "our own calculations"}, {"formula": "KAgCl3", "space_group": "R-3c", "share_of_atoms": 0.179, "formation_energy_eV_per_atom": -1.256, "structure_is_from": "the Materials Project"}, {"formula": "AgCl", "space_group": "Fm-3m", "share_of_atoms": 0.071, "formation_energy_eV_per_atom": -0.617, "structure_is_from": "the Materials Project"}], "energy_above_that_mixture_meV_per_atom": 92}, "structure": {"cell": {"a": 6.835, "c": 9.365}, "sites": [["K", "1a", 0, 0, 0], ["K", "2d", "1/3", "2/3", 0.393], ["Ag", "2d", "1/3", "2/3", 0.8264], ["Mn", "1b", 0, 0, 0.5], ["Cl", "2d", "1/3", "2/3", 0.0799], ["Cl", "6i", 0.1627, 0.8373, 0.6565]], "relaxed_in": "r²SCAN+U+rVV10 (U = 1.7 eV on Mn)", "before_relaxation": {"source": "a calculated one from the Alexandria database", "space_group": "P-3m1", "cell": {"a": 7.006, "c": 9.505}, "sites": [["K", "1a", 0, 0, 0], ["K", "2d", "1/3", "2/3", 0.3851], ["Ag", "2d", "1/3", "2/3", 0.8173], ["Mn", "1b", 0, 0, 0.5], ["Cl", "2d", "1/3", "2/3", 0.0698], ["Cl", "6i", 0.1599, 0.8401, 0.6504]]}}, "notes_on_the_results": {"notes": ["Through its 4 Cl, Ag shares corners with 3 Mn. Through its 6 Cl, Mn shares corners with 6 Ag. That count leaves out K.", "The magnetic order is undecided, since the lowest states are too close to rank with confidence.", "The Mn ions lie on a symmetry axis and, by a rough count from the net moment, may have their d level partly filled, and no run started from a Jahn–Teller distortion that alternates from ion to ion. So r²SCAN+U+rVV10 could have missed a gap that needs such a distortion, or an order of the orbitals or charges.", "Occupations of the d shells' natural orbitals, out of 1 for each spin, with U = 1.7 eV on Mn: Mn, majority 1.00 × 3, 0.89 × 2 and minority 0.15 × 2, 0.04 × 3.", "The electrons with a U may settle in several states, and this is the lowest that a search found in this cell.", "Its Fermi level lies about 0.3 eV below a gap of about 3.0 eV, with 1 hole between them for every 14 atoms.", "The crystal comes out as a metal with its U, which suits insulators: a U favours moments, and an order of charges or orbitals that would open a gap can be missed."]}, "run_times": {"relaxation_and_ground_state": ["The learned potential PET-OMat, first guess at the structure, which DFT may not use (14 atoms): 6 s on 4 vCPUs (AMD EPYC).", "r²SCAN+U+rVV10 single point, 12 runs (14 atoms, spin-polarised): from 13 s (18 k-points, light settings) to 44 s (36 k-points) on 4 vCPUs (Intel Xeon), summing to 4.9 min.", "r²SCAN+U+rVV10 single point, 11 runs (spin-polarised, light settings): from 10 s (14 atoms, 100 k-points) to 2.3 min (56 atoms, 48 k-points) on 16 vCPUs (Intel Xeon), summing to 6.7 min.", "r²SCAN+U+rVV10 search for the lowest filling of the orbitals, 2 runs (14 atoms, 9 k-points, spin-polarised, light settings): 20 to 24 s each on 4 vCPUs (Intel Xeon).", "r²SCAN+U+rVV10 relaxation, 3 runs (spin-polarised): from 25 s (14 atoms, 288 k-points, 2 steps) to 65 s (28 atoms, 144 k-points, 2 steps) on 16 vCPUs (Intel Xeon), summing to 2.4 min.", "r²SCAN+U+rVV10 single point with band energies, 3 runs (14 atoms, 288 k-points, spin-polarised): from 28 s (bands at 55 k-points) to 40 s (bands at 103 k-points) on 16 vCPUs (Intel Xeon), summing to 1.7 min.", "Together these used 3.3 vCPU-hours."]}}